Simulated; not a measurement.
{"series": "exchange with a surface group, as the crystal changes (reaction: Si₃H₈(g) + H* → SiH₃* + Si₂H₆(g); face: (110); cover of the other sites: H)", "what_changes": "the crystal", "about": "These values are gathered from the members' own records, and the series may have further members that aren't given here. A pair of members is compared in the methods that have both. The methods disagree on it if two put it in opposite orders, each by more than any stated margin, and it's otherwise too close to tell if one is within that margin. Signs are counted likewise. A percentage is null where the mean size is within the margin. Agreement between methods doesn't show that they're right.", "quantities": [{"quantity": "the barrier from the lowest earlier minimum on the surface to the saddle, in eV", "methods_and_checks": ["Plane-wave PAW DFT on slabs in the DFT code, with no zero-point terms. A learned potential proposed the structures, r²SCAN+rVV10 converged them, and any other method is a single point on those. This sort of step hasn't been checked against measurements. Where 17 of our saddles' energies from the gas were set against experiments, mostly for small molecules on silicon and metals, r²SCAN+rVV10 was off by 0.38 eV on average (70% of their mean size), and too low in 16. On the same structures the error was 0.30 eV (55%) in rev-vdW-DF2, 0.28 eV (51%) in RPBE. RPBE has no dispersion term, so can put a state that dispersion binds, as it does a large adsorbed molecule, far too high. The methods' agreement is therefore also counted without it. A value “on a cluster” is a hybrid's on the slab, corrected to the named method on a cluster that is cut from it, and so isn't independent of that hybrid's."], "members": [{"member": "Ge, at a surface Ge atom", "note": "Its own record lists a doubt.", "r²SCAN+rVV10": 2.15, "CCSD(T) on a cluster": 2.5, "HSE06-D3(BJ)": 2.16, "rev-vdW-DF2": 1.98, "RPBE": 2.24, "ωB97M-V": 2.51}, {"member": "Si, at a surface Si atom", "r²SCAN+rVV10": 1.78, "CCSD(T) on a cluster": 1.94, "HSE06-D3(BJ)": 1.82, "rev-vdW-DF2": 1.66, "RPBE": 1.7, "ωB97M-V": 1.86}], "agreement": {"margin": 0.03, "all methods but CCSD(T) on a cluster and RPBE": {"on_each_member's_sign": {"agree": 2, "disagree": 0}, "on_each_pair's_order": {"agree": 1, "disagree": 0}}, "all methods": {"on_each_member's_sign": {"agree": 2, "disagree": 0}, "on_each_pair's_order": {"agree": 1, "disagree": 0}}, "HSE06-D3(BJ) against r²SCAN+rVV10": {"on_each_member's_sign": {"agree": 2, "disagree": 0}, "on_each_pair's_order": {"agree": 1, "disagree": 0}, "mean_difference": 0.025, "mean_absolute_difference_as_percent_of_the_mean_size": 1.3, "mean_absolute_difference_in_changes_between_members_as_percent_of_their_mean_size": 8.1}, "rev-vdW-DF2 against r²SCAN+rVV10": {"on_each_member's_sign": {"agree": 2, "disagree": 0}, "on_each_pair's_order": {"agree": 1, "disagree": 0}, "mean_difference": -0.145, "mean_absolute_difference_as_percent_of_the_mean_size": 7.4, "mean_absolute_difference_in_changes_between_members_as_percent_of_their_mean_size": 13.5}, "ωB97M-V against r²SCAN+rVV10": {"on_each_member's_sign": {"agree": 2, "disagree": 0}, "on_each_pair's_order": {"agree": 1, "disagree": 0}, "mean_difference": 0.22, "mean_absolute_difference_as_percent_of_the_mean_size": 11.2, "mean_absolute_difference_in_changes_between_members_as_percent_of_their_mean_size": 75.7}, "CCSD(T) on a cluster against r²SCAN+rVV10": {"on_each_member's_sign": {"agree": 2, "disagree": 0}, "on_each_pair's_order": {"agree": 1, "disagree": 0}, "mean_difference": 0.255, "mean_absolute_difference_as_percent_of_the_mean_size": 13.0, "mean_absolute_difference_in_changes_between_members_as_percent_of_their_mean_size": 51.4}, "RPBE against r²SCAN+rVV10": {"on_each_member's_sign": {"agree": 2, "disagree": 0}, "on_each_pair's_order": {"agree": 1, "disagree": 0}, "mean_difference": 0.005, "mean_absolute_difference_as_percent_of_the_mean_size": 4.3, "mean_absolute_difference_in_changes_between_members_as_percent_of_their_mean_size": 45.9}}}, {"quantity": "the largest rise on the whole way from the reactants to the products, any desorption included, in eV", "methods_and_checks": ["Plane-wave PAW DFT on slabs in the DFT code, with no zero-point terms. A learned potential proposed the structures, r²SCAN+rVV10 converged them, and any other method is a single point on those. This sort of step hasn't been checked against measurements. Where 17 of our saddles' energies from the gas were set against experiments, mostly for small molecules on silicon and metals, r²SCAN+rVV10 was off by 0.38 eV on average (70% of their mean size), and too low in 16. On the same structures the error was 0.30 eV (55%) in rev-vdW-DF2, 0.28 eV (51%) in RPBE. RPBE has no dispersion term, so can put a state that dispersion binds, as it does a large adsorbed molecule, far too high. The methods' agreement is therefore also counted without it. A value “on a cluster” is a hybrid's on the slab, corrected to the named method on a cluster that is cut from it, and so isn't independent of that hybrid's."], "members": [{"member": "Ge, at a surface Ge atom", "note": "Its own record lists a doubt.", "r²SCAN+rVV10": 2.15, "CCSD(T) on a cluster": 2.5, "HSE06-D3(BJ)": 2.16, "rev-vdW-DF2": 1.98, "RPBE": 2.48, "ωB97M-V": 2.51}, {"member": "Si, at a surface Si atom", "r²SCAN+rVV10": 1.78, "CCSD(T) on a cluster": 1.94, "HSE06-D3(BJ)": 1.82, "rev-vdW-DF2": 1.66, "RPBE": 1.92, "ωB97M-V": 1.86}], "agreement": {"margin": 0.03, "all methods but CCSD(T) on a cluster and RPBE": {"on_each_member's_sign": {"agree": 2, "disagree": 0}, "on_each_pair's_order": {"agree": 1, "disagree": 0}}, "all methods": {"on_each_member's_sign": {"agree": 2, "disagree": 0}, "on_each_pair's_order": {"agree": 1, "disagree": 0}}, "HSE06-D3(BJ) against r²SCAN+rVV10": {"on_each_member's_sign": {"agree": 2, "disagree": 0}, "on_each_pair's_order": {"agree": 1, "disagree": 0}, "mean_difference": 0.025, "mean_absolute_difference_as_percent_of_the_mean_size": 1.3, "mean_absolute_difference_in_changes_between_members_as_percent_of_their_mean_size": 8.1}, "rev-vdW-DF2 against r²SCAN+rVV10": {"on_each_member's_sign": {"agree": 2, "disagree": 0}, "on_each_pair's_order": {"agree": 1, "disagree": 0}, "mean_difference": -0.145, "mean_absolute_difference_as_percent_of_the_mean_size": 7.4, "mean_absolute_difference_in_changes_between_members_as_percent_of_their_mean_size": 13.5}, "ωB97M-V against r²SCAN+rVV10": {"on_each_member's_sign": {"agree": 2, "disagree": 0}, "on_each_pair's_order": {"agree": 1, "disagree": 0}, "mean_difference": 0.22, "mean_absolute_difference_as_percent_of_the_mean_size": 11.2, "mean_absolute_difference_in_changes_between_members_as_percent_of_their_mean_size": 75.7}, "CCSD(T) on a cluster against r²SCAN+rVV10": {"on_each_member's_sign": {"agree": 2, "disagree": 0}, "on_each_pair's_order": {"agree": 1, "disagree": 0}, "mean_difference": 0.255, "mean_absolute_difference_as_percent_of_the_mean_size": 13.0, "mean_absolute_difference_in_changes_between_members_as_percent_of_their_mean_size": 51.4}, "RPBE against r²SCAN+rVV10": {"on_each_member's_sign": {"agree": 2, "disagree": 0}, "on_each_pair's_order": {"agree": 1, "disagree": 0}, "mean_difference": 0.235, "mean_absolute_difference_as_percent_of_the_mean_size": 12.0, "mean_absolute_difference_in_changes_between_members_as_percent_of_their_mean_size": 51.4}}}, {"quantity": "the saddle's energy from the gas, in eV", "methods_and_checks": ["Plane-wave PAW DFT on slabs in the DFT code, with no zero-point terms. A learned potential proposed the structures, r²SCAN+rVV10 converged them, and any other method is a single point on those. This sort of step hasn't been checked against measurements. Where 17 of our saddles' energies from the gas were set against experiments, mostly for small molecules on silicon and metals, r²SCAN+rVV10 was off by 0.38 eV on average (70% of their mean size), and too low in 16. On the same structures the error was 0.30 eV (55%) in rev-vdW-DF2, 0.28 eV (51%) in RPBE. RPBE has no dispersion term, so can put a state that dispersion binds, as it does a large adsorbed molecule, far too high. The methods' agreement is therefore also counted without it. A value “on a cluster” is a hybrid's on the slab, corrected to the named method on a cluster that is cut from it, and so isn't independent of that hybrid's."], "members": [{"member": "Ge, at a surface Ge atom", "note": "Its own record lists a doubt.", "r²SCAN+rVV10": 1.81, "CCSD(T) on a cluster": 2.07, "HSE06-D3(BJ)": 1.64, "rev-vdW-DF2": 1.64, "RPBE": 2.48, "ωB97M-V": 2.08}, {"member": "Si, at a surface Si atom", "r²SCAN+rVV10": 1.47, "CCSD(T) on a cluster": 1.51, "HSE06-D3(BJ)": 1.33, "rev-vdW-DF2": 1.3, "RPBE": 1.92, "ωB97M-V": 1.43}], "agreement": {"margin": 0.03, "all methods but CCSD(T) on a cluster and RPBE": {"on_each_member's_sign": {"agree": 2, "disagree": 0}, "on_each_pair's_order": {"agree": 1, "disagree": 0}}, "all methods": {"on_each_member's_sign": {"agree": 2, "disagree": 0}, "on_each_pair's_order": {"agree": 1, "disagree": 0}}, "HSE06-D3(BJ) against r²SCAN+rVV10": {"on_each_member's_sign": {"agree": 2, "disagree": 0}, "on_each_pair's_order": {"agree": 1, "disagree": 0}, "mean_difference": -0.155, "mean_absolute_difference_as_percent_of_the_mean_size": 9.5, "mean_absolute_difference_in_changes_between_members_as_percent_of_their_mean_size": 8.8}, "rev-vdW-DF2 against r²SCAN+rVV10": {"on_each_member's_sign": {"agree": 2, "disagree": 0}, "on_each_pair's_order": {"agree": 1, "disagree": 0}, "mean_difference": -0.17, "mean_absolute_difference_as_percent_of_the_mean_size": 10.4, "mean_absolute_difference_in_changes_between_members_as_percent_of_their_mean_size": 0.0}, "ωB97M-V against r²SCAN+rVV10": {"on_each_member's_sign": {"agree": 2, "disagree": 0}, "on_each_pair's_order": {"agree": 1, "disagree": 0}, "mean_difference": 0.115, "mean_absolute_difference_as_percent_of_the_mean_size": 9.5, "mean_absolute_difference_in_changes_between_members_as_percent_of_their_mean_size": 91.2}, "CCSD(T) on a cluster against r²SCAN+rVV10": {"on_each_member's_sign": {"agree": 2, "disagree": 0}, "on_each_pair's_order": {"agree": 1, "disagree": 0}, "mean_difference": 0.15, "mean_absolute_difference_as_percent_of_the_mean_size": 9.1, "mean_absolute_difference_in_changes_between_members_as_percent_of_their_mean_size": 64.7}, "RPBE against r²SCAN+rVV10": {"on_each_member's_sign": {"agree": 2, "disagree": 0}, "on_each_pair's_order": {"agree": 1, "disagree": 0}, "mean_difference": 0.56, "mean_absolute_difference_as_percent_of_the_mean_size": 34.1, "mean_absolute_difference_in_changes_between_members_as_percent_of_their_mean_size": 64.7}}}, {"quantity": "the adsorption energy, in eV", "methods_and_checks": ["Plane-wave PAW DFT on slabs in the DFT code, with no zero-point terms. A learned potential proposed the structures, r²SCAN+rVV10 converged them, and any other method is a single point on those. This sort of step hasn't been checked against measurements. Where 17 of our saddles' energies from the gas were set against experiments, mostly for small molecules on silicon and metals, r²SCAN+rVV10 was off by 0.38 eV on average (70% of their mean size), and too low in 16. On the same structures the error was 0.30 eV (55%) in rev-vdW-DF2, 0.28 eV (51%) in RPBE. RPBE has no dispersion term, so can put a state that dispersion binds, as it does a large adsorbed molecule, far too high. The methods' agreement is therefore also counted without it. A value “on a cluster” is a hybrid's on the slab, corrected to the named method on a cluster that is cut from it, and so isn't independent of that hybrid's."], "members": [{"member": "Ge, at a surface Ge atom", "note": "Its own record lists a doubt.", "r²SCAN+rVV10": -0.34, "CCSD(T) on a cluster": -0.44, "HSE06-D3(BJ)": -0.51, "rev-vdW-DF2": -0.35, "RPBE": 0.23, "ωB97M-V": -0.44}, {"member": "Si, at a surface Si atom", "r²SCAN+rVV10": -0.31, "CCSD(T) on a cluster": -0.43, "HSE06-D3(BJ)": -0.49, "rev-vdW-DF2": -0.35, "RPBE": 0.22, "ωB97M-V": -0.42}], "agreement": {"margin": 0.03, "all methods but CCSD(T) on a cluster and RPBE": {"on_each_member's_sign": {"agree": 2, "disagree": 0}, "on_each_pair's_order": {"agree": 0, "disagree": 0, "too_close_to_tell": 1}}, "all methods": {"on_each_member's_sign": {"agree": 0, "disagree": 2}, "on_each_pair's_order": {"agree": 0, "disagree": 0, "too_close_to_tell": 1}}, "HSE06-D3(BJ) against r²SCAN+rVV10": {"on_each_member's_sign": {"agree": 2, "disagree": 0}, "on_each_pair's_order": {"agree": 0, "disagree": 0, "too_close_to_tell": 1}, "mean_difference": -0.175, "mean_absolute_difference_as_percent_of_the_mean_size": 53.8, "mean_absolute_difference_in_changes_between_members_as_percent_of_their_mean_size": 33.3}, "rev-vdW-DF2 against r²SCAN+rVV10": {"on_each_member's_sign": {"agree": 2, "disagree": 0}, "on_each_pair's_order": {"agree": 0, "disagree": 0, "too_close_to_tell": 1}, "mean_difference": -0.025, "mean_absolute_difference_as_percent_of_the_mean_size": 7.7, "mean_absolute_difference_in_changes_between_members_as_percent_of_their_mean_size": 100.0}, "ωB97M-V against r²SCAN+rVV10": {"on_each_member's_sign": {"agree": 2, "disagree": 0}, "on_each_pair's_order": {"agree": 0, "disagree": 0, "too_close_to_tell": 1}, "mean_difference": -0.105, "mean_absolute_difference_as_percent_of_the_mean_size": 32.3, "mean_absolute_difference_in_changes_between_members_as_percent_of_their_mean_size": 33.3}, "CCSD(T) on a cluster against r²SCAN+rVV10": {"on_each_member's_sign": {"agree": 2, "disagree": 0}, "on_each_pair's_order": {"agree": 0, "disagree": 0, "too_close_to_tell": 1}, "mean_difference": -0.11, "mean_absolute_difference_as_percent_of_the_mean_size": 33.8, "mean_absolute_difference_in_changes_between_members_as_percent_of_their_mean_size": 66.7}, "RPBE against r²SCAN+rVV10": {"on_each_member's_sign": {"agree": 0, "disagree": 2}, "on_each_pair's_order": {"agree": 0, "disagree": 0, "too_close_to_tell": 1}, "mean_difference": 0.55, "mean_absolute_difference_as_percent_of_the_mean_size": 169.2, "mean_absolute_difference_in_changes_between_members_as_percent_of_their_mean_size": 133.3}}}, {"quantity": "the reaction energy, in eV", "methods_and_checks": ["Plane-wave PAW DFT on slabs in the DFT code, with no zero-point terms. A learned potential proposed the structures, r²SCAN+rVV10 converged them, and any other method is a single point on those. This sort of step hasn't been checked against measurements. Where 17 of our saddles' energies from the gas were set against experiments, mostly for small molecules on silicon and metals, r²SCAN+rVV10 was off by 0.38 eV on average (70% of their mean size), and too low in 16. On the same structures the error was 0.30 eV (55%) in rev-vdW-DF2, 0.28 eV (51%) in RPBE. RPBE has no dispersion term, so can put a state that dispersion binds, as it does a large adsorbed molecule, far too high. The methods' agreement is therefore also counted without it. A value “on a cluster” is a hybrid's on the slab, corrected to the named method on a cluster that is cut from it, and so isn't independent of that hybrid's."], "members": [{"member": "Ge, at a surface Ge atom", "note": "Its own record lists a doubt.", "r²SCAN+rVV10": -0.28, "CCSD(T) on a cluster": -0.35, "HSE06-D3(BJ)": -0.37, "rev-vdW-DF2": -0.3, "RPBE": -0.04, "ωB97M-V": -0.34}, {"member": "Si, at a surface Si atom", "r²SCAN+rVV10": -0.14, "CCSD(T) on a cluster": -0.2, "HSE06-D3(BJ)": -0.24, "rev-vdW-DF2": -0.16, "RPBE": 0.12, "ωB97M-V": -0.19}], "agreement": {"margin": 0.03, "all methods but CCSD(T) on a cluster and RPBE": {"on_each_member's_sign": {"agree": 2, "disagree": 0}, "on_each_pair's_order": {"agree": 1, "disagree": 0}}, "all methods": {"on_each_member's_sign": {"agree": 1, "disagree": 1}, "on_each_pair's_order": {"agree": 1, "disagree": 0}}, "HSE06-D3(BJ) against r²SCAN+rVV10": {"on_each_member's_sign": {"agree": 2, "disagree": 0}, "on_each_pair's_order": {"agree": 1, "disagree": 0}, "mean_difference": -0.095, "mean_absolute_difference_as_percent_of_the_mean_size": 45.2, "mean_absolute_difference_in_changes_between_members_as_percent_of_their_mean_size": 7.1}, "rev-vdW-DF2 against r²SCAN+rVV10": {"on_each_member's_sign": {"agree": 2, "disagree": 0}, "on_each_pair's_order": {"agree": 1, "disagree": 0}, "mean_difference": -0.02, "mean_absolute_difference_as_percent_of_the_mean_size": 9.5, "mean_absolute_difference_in_changes_between_members_as_percent_of_their_mean_size": 0.0}, "ωB97M-V against r²SCAN+rVV10": {"on_each_member's_sign": {"agree": 2, "disagree": 0}, "on_each_pair's_order": {"agree": 1, "disagree": 0}, "mean_difference": -0.055, "mean_absolute_difference_as_percent_of_the_mean_size": 26.2, "mean_absolute_difference_in_changes_between_members_as_percent_of_their_mean_size": 7.1}, "CCSD(T) on a cluster against r²SCAN+rVV10": {"on_each_member's_sign": {"agree": 2, "disagree": 0}, "on_each_pair's_order": {"agree": 1, "disagree": 0}, "mean_difference": -0.065, "mean_absolute_difference_as_percent_of_the_mean_size": 31.0, "mean_absolute_difference_in_changes_between_members_as_percent_of_their_mean_size": 7.1}, "RPBE against r²SCAN+rVV10": {"on_each_member's_sign": {"agree": 1, "disagree": 1}, "on_each_pair's_order": {"agree": 1, "disagree": 0}, "mean_difference": 0.25, "mean_absolute_difference_as_percent_of_the_mean_size": 119.0, "mean_absolute_difference_in_changes_between_members_as_percent_of_their_mean_size": 14.3}}}]}